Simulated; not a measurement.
{"formula": "MnGeSe4", "space_group": "P2/m", "property": "magnetic moments under pressure", "method": {"name": "r²SCAN+rVV10, from cells of slightly less and more volume with the shape and atoms relaxed, at 0 K", "program": "dft", "known_error": "In our tests of r²SCAN on three strongly magnetic metals, the net moment's fall with pressure was within 12% of the measured one in two of them, but three times too small in YFe₂, and in 29 crystals whose d ln m/d ln V was 1 or more, another meta-GGA found no magnetic order in half, and typically differed by a factor of two in the rest."}, "notes": ["Its molecules, chains or layers are only weakly bound to one another, so the modulus, and any slope per GPa, is rough.", "The remaining notes are on the crystal's structure and ground state.", "Without a U, r²SCAN+rVV10 can turn an insulating sulfide or selenide with moments into a metal, as r²SCAN did GaV₄S₈ in our tests, though most such metals had no gap in HSE06 either.", "r²SCAN+rVV10 can give a metal moments that are too large, or that the real one lacks, and can choose the wrong order."], "values": {"log_moment_slope_with_log_volume": 0.34, "hydrostatic_bulk_modulus_GPa": 25.0}, "structure": {"cell": {"a": 6.25, "b": 3.55, "c": 6.342, "beta": 109.43}, "sites": [["Mn", "1a", 0, 0, 0], ["Ge", "1e", 0.5, 0.5, 0], ["Se", "2m", 0.2406, 0, 0.758], ["Se", "2n", 0.2403, 0.5, 0.2369]], "relaxed_in": "r²SCAN+rVV10", "starting_structure": "a calculated one from the Alexandria database"}, "ground_state": {"method": "r²SCAN+rVV10", "program": "dft", "energy_above_hull_meV_per_atom": 67, "magnetic_order": "antiferromagnetic"}, "notes_on_the_results": {"notes": ["With 2% less and more volume (steps of 0.02 in ln V), and the shape and atoms relaxed, in the same magnetic order, the pressure changes by +0.58 and −0.43 GPa, which is a bulk modulus of 25.0 GPa. Each 1% of volume changes a by 0.07%, b by −0.02% and c by 0.88%, and the angles too.", "The integral of the spin density's size, which is 0.67 μB per atom, changes by −0.71% when squeezed and by +0.64% when stretched, so d ln m/d ln V is 0.34."]}, "run_times": {"this_property": ["r²SCAN+rVV10 relaxation in a fixed cell, 9 runs (12 atoms, 336 k-points, spin-polarised): from 30 s (1 step) to 59 s (3 steps) on 16 vCPUs (AMD EPYC), summing to 7.1 min."]}}